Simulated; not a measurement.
{"formula": "Sr3Pt2O6", "space_group": "C2/c", "property": "band gap under pressure", "method": {"name": "r²SCAN, from cells of slightly less and more volume with the shape and atoms relaxed, at 0 K", "program": "dft", "known_error": "In our tests of r²SCAN on nine mostly stiff crystals without moments, the gap's dE/d ln V was on average 1.0 eV from the measured one and its dE/dP 7 meV per GPa, though a soft crystal's error per GPa can be many times that."}, "notes": ["The slopes leave out spin–orbit coupling, which can change them.", "The remaining notes are on the crystal's structure and ground state.", "In our tests on compounds of Rh, Ir, Pd, Pt or Au with oxygen or a halogen, the gap in r²SCAN was typically 30 to 50% narrower than HSE06's, which may itself be too wide."], "structure": {"cell": {"a": 9.511, "b": 9.869, "c": 6.77, "beta": 90.96}, "sites": [["Sr", "4e", 0, 0.5913, 0.25], ["Sr", "8f", 0.1826, 0.075, 0.6258], ["Pt", "4c", 0.25, 0.25, 0], ["Pt", "4e", 0, 0.1804, 0.25], ["O", "8f", 0.054, 0.1737, 0.9585], ["O", "8f", 0.1574, 0.4324, 0.0636], ["O", "8f", 0.2148, 0.1849, 0.28]], "relaxed_in": "r²SCAN", "starting_structure": "a guess, made by putting other elements into another crystal's structure, and relaxing or resizing it with learned potentials"}, "values": {"gap_slope_with_pressure_meV_per_GPa": 18.2, "gap_slope_with_log_volume_eV": -1.97, "least_direct_gap_slope_with_log_volume_eV": -1.8, "hydrostatic_bulk_modulus_GPa": 108}, "ground_state": {"method": "r²SCAN", "program": "dft", "energy_above_hull_meV_per_atom": 0, "band_gap_eV": 2.24, "band_gap_with_spin_orbit_eV": 2.21, "magnetic_order": "none"}, "notes_on_the_results": {"notes": ["With 2% less and more volume (steps of 0.02 in ln V), and the shape and atoms relaxed, the pressure changes by +2.25 and −2.06 GPa, which is a bulk modulus of 108 GPa. Each 1% of volume changes a by 0.26%, b by 0.44% and c by 0.30%, and the angles too.", "The r²SCAN gap changes by +39 meV when squeezed and by −40 meV when stretched, so dE/d ln V is −1.97 eV and dE/dP is 18.2 meV per GPa.", "The least direct gap changes by +35 meV when squeezed and by −37 meV when stretched, so its dE/d ln V is −1.80 eV and its dE/dP is 16.7 meV per GPa."]}, "run_times": {"this_property": ["r²SCAN relaxation in a fixed cell, 7 runs (22 atoms, 128 k-points): from 16 s (1 step) to 32 s (5 steps) on 16 vCPUs (AMD EPYC), summing to 2.9 min.", "r²SCAN single point with band energies, 3 runs (22 atoms, 32 k-points, bands at 50 k-points): 10 to 12 s each on 16 vCPUs (AMD EPYC), summing to 32 s.", "Together these used 54 vCPU-minutes."]}}